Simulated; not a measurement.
{"formula": "MgCdSe2", "space_group": "R3m", "property": "point defect", "of": {"defect": "Se on Cd's site"}, "method": {"name": "r²SCAN+rVV10 supercell at one k-point, searched from several starting structures in PBEsol, corrected for its size, and set against HSE06's band edges", "program": "VASP 6.6.1, with our DFT code for the band edges and the permittivity, and pydefect 0.10.1 for the correction"}, "notes": ["Charges from +4 to −2 were calculated, in a supercell of 48 atoms whose images lie 11.3 Å apart. There, at one mean-value k-point, away from Γ, VASP relaxed 29 defect structures with PBEsol, and then, with r²SCAN+rVV10, the best at each charge that the defect held. A relaxation stops, often at its first step in the second functional, once it is predicted to gain under 4 meV more in the first or 8 meV in the second, and that gain is counted. One that runs out of steps may have up to 50 meV left. The size correction (after Kumagai and Oba) uses a static permittivity of 7.9 to 8.1 by axis.", "The remaining notes are on the crystal's structure and ground state.", "The gap in r²SCAN+rVV10 is typically 20 to 30% too narrow, by our tests."], "caution": "Some of these results are doubtful; see the notes after them.", "values": {"host_band_gap_eV": 2.31, "stable_charges": [2, 1, 0, -2], "further_charges_may_be_stable": true, "transition_levels": [{"charges": "+2/+1", "above_valence_band_eV": 0.25, "below_conduction_band_eV": 2.06}, {"charges": "+1/0", "above_valence_band_eV": 0.63, "below_conduction_band_eV": 1.68}, {"charges": "0/-2", "above_valence_band_eV": 1.76, "below_conduction_band_eV": 0.55}], "formation_energy_with_fermi_level_at_valence_band_top_eV": {"+2": 0.82, "+1": 1.08, "0": 1.7, "-1": 3.56, "-2": 5.23}, "formation_energy_with_fermi_level_in_mid_gap_eV": 1.7, "growth_for_these_energies": {"favours_the_defect": "most", "chemical_potentials_from_elements_at_0_K_eV": {"Se": -0.07, "Cd": -1.39}, "in_equilibrium_with": ["the phases into which the crystal would decompose, in its place", "solid CdSe from the Materials Project", "solid MgSe from the Materials Project", "solid MgSe₂ from the Materials Project"]}, "opposite_growth": {"chemical_potentials_from_elements_at_0_K_eV": {"Se": -1.45, "Cd": 0.0}, "in_equilibrium_with": ["the phases into which the crystal would decompose, in its place", "elemental Cd", "solid CdSe from the Materials Project"], "adds_to_formation_energy_eV": 2.77}, "unpaired_electrons": {"+2": 0, "+1": 1, "0": 0, "-2": 0}, "capture_of_a_carrier": {"charge_before": -2, "captures": "hole", "zero_phonon_line_eV": 1.68, "relaxation_energy_eV": 0.44, "mean_phonon_energy_meV": 23, "huang_rhys_factor": 18.6, "classical_barrier_to_nonradiative_capture_eV": 0.88, "emission_peak_if_radiative_eV": 1.24, "emission_width_at_300_K_eV": 0.37}}, "structure": {"cell": {"a": 4.256, "c": 20.802}, "sites": [["Mg", "3a", 0, 0, 0], ["Cd", "3a", 0, 0, 0.4979], ["Se", "3a", 0, 0, 0.3709], ["Se", "3a", 0, 0, 0.8768]], "relaxed_in": "r²SCAN+rVV10", "starting_structure": "a calculated one from the Alexandria database"}, "ground_state": {"method": "r²SCAN+rVV10", "program": "our DFT code", "energy_above_hull_meV_per_atom": 15, "magnetic_order": "none"}, "notes_on_the_results": {"notes": ["Aligned by the mean electrostatic potential, HSE06's valence-band top lies 0.30 eV below r²SCAN+rVV10's, and its conduction-band bottom 0.18 eV above r²SCAN+rVV10's, whose gap is 1.83 eV with the supercell's settings. Unless it is said below, a deep level stays put while those edges move, so its depth changes by that edge's shift.", "The level (0/−2) takes more than one electron at once, but there the charge −1 lies 0.09 eV higher, so near that a negative U isn't shown.", "At a charge of +2, it has 4 Se at 2.54 to 2.70 Å, where Cd had 4 Se at 2.64 Å. At a charge of +1, with one unpaired electron and 83% of the atoms' spin on two Se, it has 4 Se at 2.53 to 3.05 Å, where Cd had 4 Se at 2.64 Å, and lies 0.6 Å off the site. At a charge of 0, it has 3 Se at 2.56 to 2.61 Å, where Cd had 4 Se at 2.64 Å (of which 1 Se is now 3.55 Å away), and lies 0.9 Å off the site. At a charge of −2, it has 2 Se at 2.46 to 2.98 Å and 2 Mg at 2.64 Å, where Cd had 4 Se at 2.64 Å (of which 2 Se are now 3.62 Å away), and lies 1.8 Å off the site, and one Se atom has moved 1.1 Å away from the defect's site.", "These energies put the crystal 15 meV per atom above its competing phases of other formulas, which is within the functional's error, so it is taken as level with them, which narrows the chemical potentials' range or fixes them.", "At a charge of −2 the defect can capture a hole from the valence-band top, which frees 1.68 eV. The atoms then move, by 5.6 amu^½ Å in mass-weighted distance, and give 0.44 eV to phonons, so the emission peaks at 1.24 eV. Of that relaxation, 0.13 eV is the correction for the cell's size, mostly for the ions' polarisation beyond it. The motion and its forces are only those within the cell. By the forces that set off that motion, the phonons' mean energy is 23 meV, and so the Huang–Rhys factor is 19. That makes the band 0.24 eV wide at half its height in the cold, and 0.37 eV at 300 K. The two states' parabolas cross 0.88 eV up, which is the classical barrier to capture without light. Any error in HSE06's gap passes into these energies. This capture is at the level (−1/−2), 1.68 eV above the valence-band top and 0.63 eV below the conduction-band bottom. That isn't among the levels above, since the state at a charge of −1 misses being stable by 0.09 eV where it comes nearest. In that state, with one unpaired electron and 62% of the atoms' spin on one Se, it has 2 Se at 2.48 to 2.77 Å, where Cd had 4 Se at 2.64 Å (of which 2 Se are now 3.37 Å away), and lies 1.5 Å off the site, and one Se atom has moved 0.8 Å away from the defect's site. Stiff modes rule the phonons' mean energy, so the Huang–Rhys factor is a lower bound. In our tests in GaN, this method's emission peaks were 0.15 to 0.9 eV too low.", "That near the valence-band top, and at so high a charge, (+2/+1) may not lie in the gap at all, given the error of the correction for the cell's size.", "The level (+2/+1) lies inside r²SCAN's own valence band, and would leave the gap if it moved with that edge to HSE06's. Only the nearest neighbours are listed, so longer bonds may be left out.", "Another form of this crystal is 1 meV per atom lower, so this one may be unstable to a distortion that this supercell can't hold."], "on_the_method": {"known_error": "This sort of defect wasn't checked systematically, but donors' levels deeper than 0.1 eV were 0.4 eV from measured ones on average, and anion vacancies' 0.6 eV; formation energies were 0.5 eV off for Schottky and Frenkel pairs, nearly all in halides, and a like calculation of neutral oxygen vacancies was 0.8 eV off."}}, "run_times": {"this_property": ["Our DFT code, r²SCAN single point, 2 runs (4 atoms): 6 s (108 k-points) and 9 s (392 k-points) on 4 vCPUs (AMD EPYC).", "Our DFT code, r²SCAN single point with band energies, 3 runs (4 atoms): from 6 s (108 k-points, bands at 3 k-points) to 9 s (108 k-points, bands at 68 k-points) on 4 vCPUs, summing to 21 s.", "Our DFT code, HSE06 single point (4 atoms, 108 k-points): 11 s on 16 vCPUs (Intel Xeon).", "Our DFT code, r²SCAN DFPT Γ-point phonons, permittivity and Born charges with their ground state (4 atoms, 196 k-points, further k-points of its own for the field's response): 69 s on 4 vCPUs (Intel Xeon).", "pydefect, finite-size charge corrections, 29 runs: 1 to 3 s each on 4 vCPUs (AMD EPYC), summing to 69 s.", "Its runs, timed or not, include those on the perfect crystal, and any on an element, but not those behind its hull of competing phases."]}}